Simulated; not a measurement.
{"material": "amorphous Si₇₈Al₂₂ oxynitride with 55% N", "nominal_atomic_percent": {"Al": 8.86, "N": 32.84, "O": 26.87, "Si": 31.42}, "how_its_cells_were_made": "The learned potential PET-MAD-S 1.6 cooled 6 melts of about 100 atoms (starting temperature 3600 to 4200 K) at 80 to 93 K/ps, with its pressure corrected to DFT's, to 45% of their starting temperature, and then to 300 K in a few ps. VASP, in r²SCAN+rVV10 without spin, then relaxed each glass's atoms and volume at 0 K. Springs kept the hot anions from pairing. So fast a quench leaves more disorder than a real glass has, and the composition may really crystallise or unmix.", "cell": "Number 3 of 6. One cell's values scatter about the glass's.", "atoms_in_the_cell": {"Al": 8, "N": 32, "O": 26, "Si": 31}, "structure": {"method": "A learned potential's quench, last relaxed in r²SCAN+rVV10 by our DFT code.", "cubic_cell_side_angstrom": 10.368, "positions_angstrom": {"Al": [[0.74, 0.58, 6.59], [8.01, 4.44, 4.97], [1.35, 4.23, 2.32], [5.32, 9.02, 5.86], [6.81, 3.99, 1.83], [1.67, 5.53, 5.34], [3.64, 2.36, 1.99], [6.16, 5.56, 9.2]], "N": [[5.66, 7.8, 1.42], [2.75, 3.77, 1.32], [4.59, 8.89, 4.16], [6.7, 7.49, 9.18], [0.14, 2.83, 2.54], [7.21, 7.99, 3.54], [7.89, 9.21, 1.14], [2.2, 4.3, 8.6], [7.68, 2.31, 2.41], [5.03, 0.48, 5.82], [5.82, 0.16, 2.85], [3.37, 1.49, 3.84], [5.96, 5.21, 0.66], [2.43, 10.26, 7.0], [9.25, 0.26, 6.38], [3.66, 0.95, 0.81], [9.23, 1.24, 0.38], [0.89, 1.44, 4.96], [4.43, 0.2, 8.46], [6.33, 1.03, 0.21], [4.07, 2.79, 9.32], [10.01, 8.13, 2.64], [8.61, 6.66, 0.66], [0.58, 5.86, 6.81], [3.48, 2.67, 6.62], [4.84, 5.23, 7.94], [8.46, 6.18, 5.4], [8.04, 9.89, 8.81], [7.22, 8.62, 6.22], [1.82, 3.9, 4.35], [5.67, 6.38, 5.38], [7.78, 4.78, 8.86]], "O": [[3.23, 5.74, 5.99], [5.34, 2.77, 2.06], [7.31, 3.78, 6.38], [4.47, 5.89, 2.91], [4.57, 3.85, 4.52], [4.36, 8.06, 7.07], [1.3, 10.23, 10.18], [8.6, 3.99, 0.93], [3.45, 6.41, 0.51], [1.17, 2.46, 10.1], [0.89, 7.42, 0.28], [10.33, 5.18, 9.57], [0.01, 1.0, 8.3], [6.81, 4.75, 3.58], [0.38, 5.6, 2.03], [2.79, 8.19, 9.07], [9.92, 8.27, 5.39], [2.84, 8.77, 1.31], [1.64, 9.38, 4.28], [8.68, 10.04, 3.88], [9.87, 3.6, 7.63], [1.49, 0.49, 2.27], [9.48, 3.6, 4.88], [9.1, 7.58, 7.75], [7.88, 2.06, 8.16], [1.39, 6.79, 4.23]], "Si": [[8.2, 3.62, 7.71], [0.6, 4.74, 8.13], [9.63, 6.8, 6.43], [3.37, 9.24, 8.03], [9.13, 2.51, 1.62], [8.63, 9.5, 5.41], [2.54, 3.37, 10.06], [7.83, 0.18, 0.04], [7.17, 7.18, 5.06], [0.32, 2.87, 4.23], [3.24, 3.01, 4.92], [4.84, 6.27, 1.36], [8.81, 5.17, 10.13], [4.7, 0.28, 4.15], [5.29, 5.23, 4.12], [0.64, 8.14, 4.02], [2.38, 10.29, 1.03], [10.18, 6.93, 1.39], [8.74, 0.75, 7.87], [5.72, 8.75, 2.87], [2.47, 7.64, 0.2], [4.51, 6.33, 6.7], [6.35, 1.45, 1.91], [0.34, 1.13, 9.91], [8.48, 8.87, 2.72], [7.17, 7.69, 0.5], [7.7, 8.34, 8.12], [3.76, 3.84, 7.96], [3.87, 0.99, 6.95], [1.79, 0.57, 3.85], [4.72, 1.22, 9.84]]}}, "density": {"method": "The volume that VASP's r²SCAN+rVV10 gave after the learned potential's quench.", "known_error": "It was 4% from the measured density (root mean square) in 45 oxide glasses and dense films.", "g_per_cm3": 2.91}, "thermal_conductivity": {"method": "Calculated by the harmonic theory of Allen and Feldman, in r²SCAN+rVV10 without spin, by our plane-wave PAW DFT code. That relaxed the cell's atoms again at its volume, to 0.003 eV/Å, and found its force constants by perturbation theory, at 500 eV and Γ. They were interpolated to 4×4×4 wavevectors, with the long-ranged forces of the Born charges. A mode's diffusivity sums its couplings to the others by the heat flux, and we gave that sum's delta function a Gaussian's standard deviation of 1.8 meV, which is four spacings of the lower half of the modes. The modes have Bose–Einstein statistics, and the structure is frozen at every temperature. Anharmonicity, the long free paths of sound waves, any electrons' heat and a film's interfaces are left out.", "known_error": "It usually reads low, and it failed its check on films. For about 55 bulk oxide glasses at room temperature, it gave a median 0.8 of the measured value, and 0.65 to 1.1 for eight in ten. About a quarter of those were measured as diffusivities, which we multiplied by our own heat capacities. For 19 oxide and nitride films the median was 0.8 too, but that range was 0.5 to 1.6, and it predicted the changes between one laboratory's films no better than assuming none. In–Zn and In–Ga–Zn oxides read 0.45 to 0.75, and no oxide of Hf or Zr could be checked. Other temperatures are nearly unchecked, and the cold values can be much lower still, as Si₃N₄'s was at 100 K.", "cautions": ["Some of these results are doubtful; see the notes after them."], "at_300_k_w_per_m_k": 1.27, "along_x_y_and_z_at_300_k_w_per_m_k": [1.17, 1.27, 1.36], "by_temperature_w_per_m_k": {"100 K": 0.495, "150 K": 0.778, "200 K": 0.991, "250 K": 1.15, "300 K": 1.27, "400 K": 1.43, "500 K": 1.53, "600 K": 1.59}, "notes_on_the_results": {"cautions": ["In this cell, halving or doubling the Gaussian changes the value at 100 K by 15%."]}}, "dielectric_response": {"method": "Perturbation theory in r²SCAN+rVV10 by our DFT code, on a shifted 2×2×2 mesh, with the ions' part from the harmonic modes at Γ. One soft mode can dominate that part in a cell.", "known_error": "These weren't themselves checked against measurements. In 356 oxide cells both constants were a median 2% above those of a method in VASP, whose static constant erred by about 25% against measured oxides. That one was 1.6 to 1.8 times too high for five of nine films with much La or Zr, and only 0.4 to 0.6 of the four highest measured constants, those of Nb₂O₅, SrTa₂O₆, LaLuO₃ and a bismuth borate.", "electronic_dielectric_constant": 3.34, "static_dielectric_constant": 6.93, "mean_born_charges_e": {"Al": 2.76, "N": -2.28, "O": -1.91, "Si": 3.24}}, "run_times": ["r²SCAN+rVV10 relaxation, perturbation theory with a field and Allen–Feldman sums in our DFT code (97 atoms): 318 s on 16 vCPUs (AMD EPYC)."]}